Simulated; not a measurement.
{"film": "amorphous In–Zn oxide (In:Zn = 1:1)", "defect": "an oxygen vacancy", "method": "Plane-wave PAW DFT in VASP 6.6.1, with the potentials In_d, Ga_d_GW, Zn, O and H, at 450 eV, in a periodic amorphous cell of about 72 metal atoms, made self-consistent at the one k-point (¼, ¼, ¼). Each run begins with a rough one in PBEsol, which in a charged cell gives a BRMIX warning, as it starts from neutral atoms. Every run is a single point at a structure that r²SCAN relaxed in our DFT code, in a cell that a learned potential had quenched. A defect's structure is a minimum from a search about one site. It needn't be the lowest there, nor its charge the stable one. The cell has one defect for about 100 O, and a uniform background cancels any charge. Its O are matched to the perfect film's by the least movement, which also names any vacant site, and a distance from the defect is from the nearest of that site and its H. r²SCAN and LAK are meta-GGAs, and HSE06 is a screened hybrid. A hyperfine coupling, as ESR or ENDOR sees it, is between the cell's one unpaired electron and a nucleus, with the atoms at rest, scalar relativity and no spin–orbit coupling. It has an isotropic (Fermi contact) part and a dipolar one, and its principal values include both. The core's polarisation is included for O, and left out for the metals. The nuclear g-factors are 5.586 for ¹H, −0.758 for ¹⁷O, 1.231 for ¹¹⁵In, 1.344 for ⁶⁹Ga and 0.350 for ⁶⁷Zn, from PySCF's table. An atom's spin is that within its own sphere, so the atoms' spins add up to less than one, and H's small sphere holds only about 37% of a neutral H atom's. The spread is the share of the atoms over which the spin lies, by the participation ratio of their spins' sizes. The pattern's standard deviation is that in field of all the ESR lines together, resolved splittings included, from the couplings of all the cell's In, Ga and H, taken as those isotopes, over all directions, at a g of 2 and in a much greater field. It isn't one line's width, and where one nucleus gives most of it, ESR may see separate lines. In, Ga and Zn count as bonded to O within 2.65, 2.35 and 2.5 Å, and to H within 2.45, 2.2 and 2.25, and H to O within 1.3.", "film's_making": "The film is modelled by 7 cubic, periodic and stoichiometric cells of 162 atoms, with no surface and no hydrogen of their own. A learned potential cooled each from a melt, at 10 K/ps from 1,900 to 700 K, at no pressure. 5 more of this film's cells were dropped for beginning to crystallise. r²SCAN relaxed the cells to zero pressure, though a cube keeps a shear stress of about 1 GPa, and aged them: it put a vacancy (neutral, and +2) or a proton at each O, or a hydride beside each metal atom, relaxed, undid that and relaxed again, and kept any form that was over 0.04 eV lower with no O–O or metal–metal bond. A wider search can still find lower ones. A sputtered or ALD film isn't made so, and its structure may differ.", "known_errors": "Such a form is almost never the stable one, and many sites have none. Of about 2,100, 99% lay over the mean of the two neighbouring charges in HSE06, and a neutral H atom by 1.7 to 3.2 eV. In eight small radicals in r²SCAN, each element's largest principal values were on average within 3% of those of PySCF with all electrons. In another, whose spin lies in a p orbital of O, r²SCAN's isotropic part there was 50% too large, and HSE06's 4%. At a Zn with spin in its d shell, the core's term that is left out can exceed the isotropic coupling. In six defects' cells in r²SCAN, four k-points moved the largest isotropic coupling by at most 3%, though in three the gap closed, so a larger cell, which wasn't tried, might not hold the electron so. LAK's and HSE06's values are at r²SCAN's structure, and would differ at their own. No second code has repeated a film.", "lab_check": "Against the largest principal values at ten nuclei, of interstitial Zn in ZnSe, H in CaF₂, muonium in MgO and the radicals ZnH, GaO and InO, HSE06's median miss was 5%, with eight within 30%, which passes our bars of 15% and three quarters. r²SCAN's was 5%, and LAK's 6%. But the only Ga and In among them, in GaO and InO, were 46 and 68% too small in HSE06, 30 and 44% in r²SCAN, and 10 and 12% in LAK. We found no measured coupling of a vacancy, or in a film.", "series": "Hyperfine couplings: oxygen vacancies in amorphous In–Zn oxide (In:Zn = 1:1)", "cell": {"name": "cell 7, site 131", "atoms_with_no_defect": "In36 Zn36 O90", "side_Å": 12.81, "film's_density_g/cm³": 6.32}, "charge": "+1", "metals_about_the_vacant_site_in_the_perfect_film": "In3Zn", "atoms_within_4_Å_of_the_defect_or_described_below,_by_their_numbers_in_this_cell,_xyz_in_Å": "the vacant site: 0.00 0.00 0.00; Zn 40: -1.24 1.31 0.24; In 5: 0.84 -0.12 1.90; In 28: -0.93 -0.90 -1.68; O 109: 2.40 0.21 0.36; O 145: -2.15 0.72 -1.35; O 100: 0.58 0.15 -2.80; O 126: 1.17 -2.20 1.42; In 24: 2.28 0.68 -1.67; O 114: 0.03 -2.68 -1.32; In 25: -0.66 -2.92 0.67; O 121: -2.73 0.88 1.38; Zn 57: 2.70 -1.74 0.20; O 153: -0.63 3.13 0.41; O 113: -2.49 -2.19 -0.29; O 157: -0.42 0.79 3.36; O 134: 1.91 2.67 -1.34; O 86: 1.82 2.26 2.08; O 117: -1.72 -2.08 2.34; O 135: 2.74 -1.58 -1.76; In 3: 1.49 3.44 0.47; In 10: -3.42 -1.19 1.39; In 30: -4.40 1.87 0.37", "about_this_form": ["In r²SCAN this form's highest filled level lies over the conduction edge or within 0.6 eV of it, so in a larger cell the band may take its electrons."], "electrons": "one more than O²⁻, OH⁻, H⁻ and H₂ need", "energy_over_the_mean_of_the_two_neighbouring_charges'_forms_in_HSE06_in_dft,_which_is_positive_if_this_form_is_never_the_stable_one_eV": 0.3, "spin's_spread": {"r²SCAN": 0.084, "LAK": 0.078, "HSE06": 0.067}, "atom_with_the_most_spin_in_its_sphere": {"r²SCAN": "In 5", "LAK": "In 5", "HSE06": "In 5"}, "nuclei,_which_are_any_H_and_the_atoms_with_the_most_spin_or_contact_density": [{"nucleus": "¹¹⁵In of atom 5", "neighbours": "O at 2.09, 2.12, 2.16, 2.22 and 2.58 Å; nearest metal Zn at 3.00 Å", "from_the_defect_Å": 2.09, "in_the_perfect_film": "O at 2.09, 2.11, 2.15, 2.19, 2.29 and 2.48 Å; nearest metal Zn at 2.98 Å", "moved_from_there_Å": 0.13, "spin_in_s,_p_and_d": {"r²SCAN": "0.049 0.038 0.011", "LAK": "0.051 0.043 0.010", "HSE06": "0.060 0.041 0.011"}, "isotropic_coupling_MHz": {"r²SCAN": 1483, "LAK": 1429, "HSE06": 1671}, "principal_values_MHz": {"r²SCAN": [1433, 1439, 1576], "LAK": [1374, 1379, 1535], "HSE06": [1616, 1621, 1777]}}, {"nucleus": "⁶⁷Zn of atom 40", "neighbours": "O at 1.93, 1.93 and 1.93 Å; nearest metal In at 2.95 Å", "from_the_defect_Å": 1.82, "in_the_perfect_film": "O at 1.93, 1.93, 1.95 and 2.00 Å; nearest metal Zn at 2.86 Å", "moved_from_there_Å": 0.17, "spin_in_s,_p_and_d": {"r²SCAN": "0.030 0.040 0.013", "LAK": "0.032 0.043 0.011", "HSE06": "0.033 0.041 0.011"}, "isotropic_coupling_MHz": {"r²SCAN": 134, "LAK": 136, "HSE06": 141}, "principal_values_MHz": {"r²SCAN": [124, 128, 151], "LAK": [125, 128, 155], "HSE06": [131, 134, 158]}}, {"nucleus": "¹⁷O of atom 145", "neighbours_(and_how_many_O_each_metal_has)": "Zn at 1.93 Å (3 O), In at 2.06 Å (5 O), Zn at 2.08 Å (4 O)", "from_the_defect_Å": 2.64, "in_the_perfect_film": "Zn at 2.00 Å (4 O), Zn at 2.04 Å (4 O), In at 2.24 Å (6 O), In at 2.45 Å (6 O)", "moved_from_there_Å": 0.45, "spin_in_s,_p_and_d": {"r²SCAN": "0.004 0.069 0.000", "LAK": "0.004 0.072 0.000", "HSE06": "0.004 0.069 0.000"}, "isotropic_coupling_MHz": {"r²SCAN": -30.5, "LAK": -33.1, "HSE06": -28.9}, "principal_values_MHz": {"r²SCAN": [-17.0, -17.3, -57.1], "LAK": [-20.2, -20.5, -58.7], "HSE06": [-15.1, -15.5, -55.9]}}, {"nucleus": "¹⁷O of atom 157", "neighbours_(and_how_many_O_each_metal_has)": "Zn at 2.11 Å (4 O), In at 2.12 Å (5 O), In at 2.15 Å (5 O), In at 2.22 Å (6 O)", "from_the_defect_Å": 3.47, "in_the_perfect_film": "Zn at 2.09 Å (4 O), In at 2.15 Å (6 O), In at 2.17 Å (5 O), In at 2.21 Å (6 O)", "moved_from_there_Å": 0.08, "spin_in_s,_p_and_d": {"r²SCAN": "0.005 0.047 0.000", "LAK": "0.005 0.049 0.000", "HSE06": "0.006 0.048 0.000"}, "isotropic_coupling_MHz": {"r²SCAN": -43.6, "LAK": -44.6, "HSE06": -47.7}, "principal_values_MHz": {"r²SCAN": [-34.5, -34.6, -61.7], "LAK": [-35.7, -35.9, -62.3], "HSE06": [-38.2, -38.3, -66.6]}}, {"nucleus": "¹¹⁵In of atom 28", "neighbours": "O at 2.06, 2.06, 2.13, 2.15 and 2.46 Å; nearest metal Zn at 2.77 Å", "from_the_defect_Å": 2.12, "in_the_perfect_film": "O at 2.10, 2.13, 2.20, 2.21, 2.24 and 2.32 Å; nearest metal Zn at 2.79 Å", "moved_from_there_Å": 0.21, "spin_in_s,_p_and_d": {"r²SCAN": "-0.001 0.003 0.007", "LAK": "-0.003 0.002 0.007", "HSE06": "-0.001 0.003 0.007"}, "isotropic_coupling_MHz": {"r²SCAN": -23.3, "LAK": -73.1, "HSE06": -33.5}, "principal_values_MHz": {"r²SCAN": [-3.8, -32.0, -34.2], "LAK": [-51.3, -83.1, -85.1], "HSE06": [-11.0, -43.6, -46.0]}}, {"nucleus": "¹¹⁵In of atom 30", "neighbours": "O at 2.12, 2.12, 2.16, 2.17 and 2.19 Å; nearest metal Zn at 2.99 Å", "from_the_defect_Å": 4.8, "in_the_perfect_film": "O at 2.14, 2.18, 2.18, 2.19, 2.20 and 2.45 Å; nearest metal Zn at 2.95 Å", "moved_from_there_Å": 0.22, "spin_in_s,_p_and_d": {"r²SCAN": "0.003 0.001 0.000", "LAK": "0.002 0.001 0.000", "HSE06": "0.002 0.001 0.000"}, "isotropic_coupling_MHz": {"r²SCAN": 76.9, "LAK": 58.8, "HSE06": 68.4}, "principal_values_MHz": {"r²SCAN": [75.7, 76.0, 79.0], "LAK": [57.6, 57.9, 60.9], "HSE06": [67.2, 67.4, 70.7]}}], "ESR_pattern's_standard_deviation_mT": {"whole": {"r²SCAN": 152.9, "LAK": 147.4, "HSE06": 172.1}, "without_the_nucleus_that_adds_most": {"r²SCAN": 13.5, "LAK": 12.3, "HSE06": 12.5}}, "run_times": ["r²SCAN single point with spin, and hyperfine couplings, in VASP (161 atoms): 3,108 s on 16 vCPUs (AMD EPYC).", "LAK single point with spin, and hyperfine couplings, in VASP (161 atoms): 2,667 s on 16 vCPUs (AMD EPYC).", "HSE06 single point with spin, and hyperfine couplings, in VASP (161 atoms): 3,122 s on 32 vCPUs (Intel Xeon)."]}